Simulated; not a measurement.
{"formula": "KNaCeBr6", "space_group": "P4_2nm", "property": "spin–orbit splittings at the band edges", "method": {"name": "r²SCAN with spin–orbit coupling", "program": "dft", "known_error": "In our tests on 11 semiconductors with no atom heavier than tellurium, r²SCAN's split-off energies were typically 5% under the measured ones (in Carrier and Wei, arXiv:cond-mat/0403409), while its gaps are usually too narrow, and its spin splittings have had only one test against measurement (Sakano et al., arXiv:1205.3005)."}, "notes": ["The bands, and so the gap, were made self-consistent with spin–orbit coupling, with no atom moved.", "The remaining notes are on the crystal's structure and ground state.", "r²SCAN leaves the 4f electron of trivalent Ce at the Fermi level, which can make an insulator a metal. A partly filled 4f shell has several states in r²SCAN, and a calculation can end in one that is up to 0.1 eV per atom above the lowest.", "The gap of a halide in r²SCAN+rVV10 is typically 25 to 35% too narrow, by our tests."], "caution": "The crystal's structure or ground state is in some doubt; see the notes after the results.", "values": {"r²SCAN_gap_without_the_coupling_eV": 1.17, "r²SCAN_gap_with_the_coupling_eV": 1.09, "valence_top_at": "Γ", "conduction_bottom_at": "Γ", "valence_spin_splitting_meV": 0, "valence_spin_splitting_coefficient_α_eV_Å": "under 0.05", "conduction_spin_splitting_meV": 1}, "structure": {"cell": {"a": 7.007, "c": 13.28}, "sites": [["K", "2a", 0, 0, 0], ["Na", "2a", 0, 0, 0.3315], ["Ce", "2a", 0, 0, 0.6647], ["Br", "4c", 0.1839, 0.1839, 0.5056], ["Br", "4c", 0.2027, 0.2027, 0.81], ["Br", "4c", 0.2194, 0.2194, 0.1769]], "relaxed_in": "r²SCAN+rVV10", "starting_structure": "a calculated one from the Alexandria database"}, "ground_state": {"method": "r²SCAN+rVV10", "program": "dft", "energy_above_hull_meV_per_atom": 41, "magnetic_order": "none"}, "notes_on_the_results": {"notes": ["Without the coupling, neither edge is a threefold level that lies clear of the other bands, so no split-off energy is given.", "Spins at the valence edge: the band's two branches lie within 1 meV of each other. Near Γ they have no splitting that is linear in k, or one with a coefficient under 0.05 eV Å. The fit gives about 0.017, which is too small to be resolved here.", "Spins at the conduction edge: the band's two branches lie within 1 meV of each other. At Γ the level is fourfold, or nearly, so no one linear coefficient describes it.", "The remaining notes are on the crystal's structure and ground state.", "Its Ce comes out tetravalent, with no moment, which is doubtful in a compound without N, O, F or Cl: in our tests Ce was trivalent in all 30 such compounds that had a gap and a measured structure, though most of their formulas ask for that. So the real crystal, if it exists, may have moments on Ce, and then a narrower gap or none, whatever the method's usual error."]}, "run_times": {"this_property": ["r²SCAN single point, 2 runs (18 atoms): 22 s (16 k-points) and 32 s (64 k-points) on 4 vCPUs (Intel Xeon).", "r²SCAN single point with band energies (18 atoms, 16 k-points, bands at 30 k-points): 19 s on 16 vCPUs (Intel Xeon).", "r²SCAN single point with band energies (18 atoms, 16 k-points, bands at 12 k-points): 21 s on 4 vCPUs (Intel Xeon).", "r²SCAN+SOC single point with band energies (18 atoms, 16 k-points, with a search for the band edges over many further k-points): 2.0 min on 16 vCPUs (Intel Xeon).", "Together these used 42 vCPU-minutes."]}}